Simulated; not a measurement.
{"formula": "Mn5Si3", "space_group": "P6_3/mcm", "property": "relaxed structure and ground state", "method": {"name": "r²SCAN+D3", "program": "dft", "in_general": "The crystal is relaxed with density functional theory in a plane-wave PAW code, using r²SCAN+D3, with spin. That is r²SCAN, a meta-GGA functional, with the D3(BJ) correction for dispersion forces. DFT starts from a learned potential's guess (PET-MAD or PET-OMat) where that lies near the starting structure, and from the starting structure too where the guess goes far. A few collinear magnetic orders are tried wherever a moment survives, and the relaxation keeps the starting symmetry unless such an order lowers it. All this is at 0 K, for perfectly ordered crystals, without zero-point energy, spin–orbit coupling or a Hubbard U. D3 adds an attraction between pairs of atoms, whose strength goes by their elements and their numbers of neighbours. It is used with Becke–Johnson damping and without its three-body term. D4 has one, but its pair terms differ too, since they depend on charges and have other fitted numbers. In the binding between layers, chains or molecules, that difference outweighed the triples in about half of 38 crystals that we compared. For some elements the pairs' strength can change abruptly with the number of neighbours, which put steps of up to 75 meV per atom in the energies of their measured crystals as we scaled the cells. Such steps turned up with Cr, Mn, Fe, Co, Ni, Ge, Mo, Tc, Ru, Pd, In, Sn, W, Re, Tl and Pb, though seldom with some of them.", "caveats": ["In our tests, without D3, r²SCAN made most magnetic metals' net moments too large, a few by over half. A weak moment can be several times too large, and even a large one may not be real."]}, "notes": ["In our tests, without D3, r²SCAN made most magnetic metals' net moments too large, a few by over half. A weak moment can be several times too large, and even a large one may not be real.", "The dispersion term of r²SCAN+D3 can change abruptly with an atom's number of neighbours. As we scaled measured crystals' cells, this put steps of up to 75 meV per atom in the energies of some with Mn. We didn't check this crystal or its elements' references for such a step. One could make its cell and energy wrong."], "values": {"volume_Å3_per_atom": 12.45, "density_g_per_cm3": 5.98, "formation_energy_eV_per_atom": -0.422, "band_gap_eV": 0.0, "magnetic_order": "ferromagnetic", "net_spin_moment_μB_per_formula_unit": 13.86, "largest_atomic_spin_moment_μB": 3.22}, "structure": {"cell": {"a": 6.926, "c": 4.795}, "sites": [["Mn", "4d", "1/3", "2/3", 0], ["Mn", "6g", 0.2423, 0, 0.25], ["Si", "6g", 0.5997, 0, 0.25]], "relaxed_in": "r²SCAN+D3", "starting_structure": "a measured one from the Crystallography Open Database", "before_relaxation": {"space_group": "P6_3/mcm", "cell": {"a": 6.91, "c": 4.814}, "sites": [["Mn", "4d", "1/3", "2/3", 0], ["Mn", "6g", 0.2358, 0, 0.25], ["Si", "6g", 0.5992, 0, 0.25]]}}, "measured": ["Measured at an unlisted temperature: a = 6.910 Å and c = 4.814 Å (Acta Chemica Scandinavica, 1960; COD 9016260). The relaxed volume is 0.1% larger. In the measured cell, the relaxed fractional coordinates put every atom within 0.05 Å of its measured place."], "notes_on_the_results": {"notes": ["Relaxed Mn₅Si₃: space group P6_3/mcm, 16 atoms in the primitive cell, 12.45 Å³ per atom, 5.98 g/cm³", "Neighbours: Mn1 has 8 Mn (2 at 2.40 and 6 at 2.94 Å) and 6 Si at 2.43 Å. Mn2 has 5 Si (2 at 2.42, 1 at 2.48 and 2 at 2.64 Å) and 10 Mn (2 at 2.91, 4 at 2.93 and 4 at 2.94 Å). Si has 9 Mn at 2.42 to 2.64 Å and 2 Si at 2.77 Å.", "Formation energy: −0.422 eV per atom, from antiferromagnetic δ-Mn (space group Im-3m, not its usual form) and Si (space group Fd-3m).", "Magnetism: ferromagnetic, with a net moment of 13.86 μB per formula unit (μ₀M = 1.622 T). The moments within atomic spheres, whose radii are about 0.4 of each atom's shortest bond and so grow with it, are Mn1 2.29, Mn2 3.22, Si −0.16 μB.", "This is the lowest state found from 15 collinear starts. On the structure relaxed from parallel spins, rougher runs with fewer k-points give the states these energies in meV per Mn, by the share of pairs that are opposed: parallel, 0; half of Mn1–Mn1 at 2.40 Å, 2/3 of Mn2–Mn2 at 2.91 Å, half at 2.93 Å and 1/4 of Mn1–Mn2 at 2.94 Å, +95; none of Mn1–Mn1 at 2.40 Å, none of Mn2–Mn2 at 2.91 Å, none at 2.93 Å and all of Mn1–Mn2 at 2.94 Å, +101; all of Mn1–Mn1 at 2.40 Å, none of Mn2–Mn2 at 2.91 Å, all at 2.93 Å and half of Mn1–Mn2 at 2.94 Å, +200. With each relaxed and with the full k-points, the best other state (none of Mn1–Mn1 at 2.40 Å, 2/3 of Mn2–Mn2 at 2.91 Å, 2/3 at 2.93 Å and 1/3 of Mn1–Mn2 at 2.94 Å) lies 87 meV per Mn higher. The list leaves out further states, from +102 up.", "Band gap (r²SCAN+D3): none, so it is a metal. The density of states at the Fermi level, averaged over about 0.1 eV, is 0.40 per eV per atom. Its spin polarisation is 12%, in favour of the minority spin."]}, "run_times": {"this_calculation": ["r²SCAN+D3 single point, 10 runs (16 atoms, spin-polarised): from 10 s to 32 s (both of those: 175 k-points, light settings) on 4 vCPUs, summing to 3.4 min.", "r²SCAN+D3 single point, 8 runs (spin-polarised): from 11 s (16 atoms, 539 k-points) to 47 s (32 atoms, 240 k-points) on 16 vCPUs, summing to 2.9 min.", "r²SCAN+D3 relaxation, 3 runs (spin-polarised): from 17 s (16 atoms, 288 k-points, 6 steps) to 2.4 min (32 atoms, 96 k-points, 7 steps) on 16 vCPUs, summing to 3.0 min.", "r²SCAN+D3 single point, 2 runs (16 atoms, 200 k-points, spin-polarised, light settings): 41 to 92 s each on 16 vCPUs (AMD EPYC).", "r²SCAN+D3 single point with band energies (16 atoms, 539 k-points, bands at 120 k-points, spin-polarised): 60 s on 16 vCPUs (Intel Xeon).", "s-dftd3, D3 dispersion energies at several volumes (16 atoms): 2 s on 4 vCPUs (Intel Xeon).", "Together these used 2.7 vCPU-hours."]}}